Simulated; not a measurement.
{"formula": "Sr2NiIr3Ge4", "space_group": "P-4m2", "property": "electric field gradients and quadrupole couplings", "method": {"name": "r²SCAN", "program": "our DFT code", "known_error": "These runs use our DFT code's usual PAW data, as the ground state did."}, "notes": ["The gradients are for atoms at rest. Vzz is the tensor's principal value of largest size. A coupling is the size of eQVzz/h, for the isotope's tabulated quadrupole moment Q (Stone, IAEA, INDC(NDS)-0833, 2021). A site's number counts its element's sites in the structure's order.", "Spin–orbit coupling is left out, which can move the gradients at and beside Ir. In our tests it moved some heavy elements' by next to nothing, and Bi's in Bi₂Se₃ by over half.", "The gradients are those of the magnetic state, whose order, uneven filling of the orbitals or slight distortion can give a site a gradient or an asymmetry that the structure's symmetry forbids. Where it makes a site's atoms differ, the largest is given. An NQR line leaves out the hyperfine field of that order, which would split it."], "caution": "Some of these results are doubtful; see the notes after them.", "structure": {"cell": {"a": 4.287, "c": 10.122}, "sites": [["Sr", "2g", 0, 0.5, 0.2492], ["Ni", "1a", 0, 0, 0], ["Ir", "1b", 0.5, 0.5, 0], ["Ir", "2g", 0, 0.5, 0.6273], ["Ge", "1c", 0.5, 0.5, 0.5], ["Ge", "1d", 0, 0, 0.5], ["Ge", "2g", 0, 0.5, 0.8776]], "relaxed_in": "r²SCAN", "starting_structure": "a calculated one from the Alexandria database"}, "values": {"sites": {"Sr": {"Vzz_1e21_V_per_m2": 2.58, "asymmetry": 0.51, "isotope": "87Sr", "quadrupole_coupling_size_MHz": 19.1, "highest_NQR_line_MHz": 3.11}, "Ni": {"Vzz_1e21_V_per_m2": -2.5, "asymmetry": 0.0, "isotope": "61Ni", "quadrupole_coupling_size_MHz": 9.79, "highest_NQR_line_MHz": 4.89}, "Ir1": {"Vzz_1e21_V_per_m2": 6.06, "asymmetry": 0.0, "Vzz_axis": "along c", "isotope": "191Ir", "quadrupole_coupling_size_MHz": 120, "highest_NQR_line_MHz": 59.8}, "Ir2": {"Vzz_1e21_V_per_m2": -9.89, "asymmetry": 0.06, "Vzz_axis": "along c (towards a neighbouring Ge)", "isotope": "191Ir", "quadrupole_coupling_size_MHz": 195, "highest_NQR_line_MHz": 97.6}, "Ge1": {"Vzz_1e21_V_per_m2": -6.55, "asymmetry": 0.0, "isotope": "73Ge", "quadrupole_coupling_size_MHz": 31.1, "highest_NQR_line_MHz": 5.18}, "Ge2": {"Vzz_1e21_V_per_m2": -6.11, "asymmetry": 0.0, "isotope": "73Ge", "quadrupole_coupling_size_MHz": 28.9, "highest_NQR_line_MHz": 4.82}, "Ge3": {"Vzz_1e21_V_per_m2": 4.27, "asymmetry": 0.44, "isotope": "73Ge", "quadrupole_coupling_size_MHz": 20.3, "highest_NQR_line_MHz": 3.32}}}, "ground_state": {"method": "r²SCAN", "program": "our DFT code", "energy_above_hull_meV_per_atom": 86, "magnetic_order": "ferromagnetic", "kind_of_order_is_decided_in_this_method": false}, "notes_on_the_results": {"notes": ["By Löwdin's projections in our DFT code, Ir1's d orbitals hold 8.12 electrons, and dxy + dx²−y² − (dxz + dyz)/2 − dz² is −0.25, with z along the axis of Vzz; Ir2's d orbitals hold 8.15 electrons, and dxy + dx²−y² − (dxz + dyz)/2 − dz² is −0.01, with z along the axis of Vzz. These counts move charge from anions to cations, so they compare only between sites with like neighbours, and to about 0.03 electron. A positive imbalance makes Vzz more positive, but uneven p orbitals, which aren't counted, often outweigh it.", "The gradient at Ir1 and Ir2 is less sure than the known error says.", "The gradient at Ni is less sure than the known error says. In our repeats of gradients over 0.3 × 10²¹ V/m² that passed our other checks, our DFT code's and VASP's sizes differed by over a quarter at 17 of 48 sites of Ni, against 4% of the sites of most other elements.", "At Sr, Ni, Ge1, Ge2 and Ge3, a coarser mesh of k-points may change the gradient by up to a quarter, or by 0.04 × 10²¹ V/m² where it is small.", "The remaining notes are on the crystal's structure and ground state.", "The magnetic order is undecided, since the lowest states are too close to rank with confidence. DFT often gives a metal weak moments that the real one lacks, so this one's may not be real."]}, "run_times": {"this_property": ["Our DFT code, r²SCAN single point with electric field gradients (10 atoms, 2,250 k-points, spin-polarised): 3.6 min on 16 vCPUs (Intel Xeon).", "Our DFT code, r²SCAN single point with electric field gradients on a coarser k-mesh as a check (10 atoms, 968 k-points, spin-polarised): 4.3 min on 4 vCPUs (Intel Xeon).", "Our DFT code, r²SCAN single point (10 atoms, 486 k-points, spin-polarised): 61 s on 16 vCPUs (AMD EPYC).", "Together these used 92 vCPU-minutes."]}}